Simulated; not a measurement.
{"material": "amorphous Ho₀.₇Si₀.₃O₁.₄₁N₀.₁₆ on Ge", "family": "amorphous insulators on silicon, germanium and other cubic channels", "design": {"channel": "Ge", "host": "Ho", "guest": "Si", "share": 0.3, "nitrogen": 0.1}, "what": "one cell of amorphous Ho₀.₇Si₀.₃O₁.₄₁N₀.₁₆", "formula": "Ho28N6O57Si12", "method": "Quenched from the melt with the learned potential PET-MAD, which also gave the vibrations, and relaxed with its cell in r²SCAN (our DFT code). The gap with vibrations is from one snapshot, so its difference from the gap at rest is noisy. A gap is at Γ. It passes over one filled level for every 20 anions, and up to as many empty ones that are spread over fewer than ten atoms. The optical permittivity is from r²SCAN in VASP.", "check_against_measurements": {"summary": "This method failed its check, against internal photoemission from one group on 12 channels and photoemission from seven groups on silicon. Between channels, a change in the insulator's conduction edge over the channel's valence edge was 0.68 eV off (root mean square), where 0.5 was allowed and predicting no change gives 0.70. A change of insulator was 0.69 eV off for electrons, against 0.64, and 0.87 for holes, against 0.92. Without silica, both were about twice as far off as predicting no change. Against internal photoemission, the conduction edges of insulators other than silica lay 0.5 eV too low on silicon, on average, and 0.5 eV too high on germanium. Barriers for holes were 0.7 eV too high on average, and Al₂O₃'s and HfO₂'s on silicon 0.9 to 2.3 eV too high. Nine of the alloy channels weren't compared, SiGe among them. The channel's gap, which the barrier for electrons subtracts, is unchecked, as are the density, the permittivity and the bonds.", "properties": {}}, "known_limit": "Where our DFT code holds a lanthanide's 4f shell in the core, it uses pslibrary's PAW files with an added f projector. That projector was set by agreement with VASP, so a repeat in VASP isn't wholly independent.", "caveats": ["The learned potential treated Ho as Y. DFT has Ho with its 4f shell in the core, so the edges leave out any 4f levels.", "By our own rule, a cell is partly crystallised if its cations' strongest Bragg peak is over half a perfect crystal's. Glassy ones have 0.15 to 0.4 of it, and some lie between.", "The hybrid's gaps of these glasses can miss those of real films by about 2 eV either way. Silica's is 9.9 eV against a measured 8.9 (Afanas'ev and Stesmans, 2000)."], "quench_ps": 13.8, "partly_crystallised": false, "density_g_cm3": 6.979, "optical_permittivity_zz": 3.543, "gap_ev": {"r2scan": 3.662, "hse06": 4.546, "dielectric_dependent_pbe0": 5.541, "dielectric_dependent_pbe0_with_vibrations": 5.403}, "cations": {"Ho": {"anions_around": 6.357, "median_bond_angstrom": 2.297}, "Si": {"anions_around": 4.0, "median_bond_angstrom": 1.64}}, "largest_force_left_ev_angstrom": 0.056, "structure_from_learned_potential": {"lattice_angstrom": [[11.298, 0.0, 0.0], [0.0, 11.298, 0.0], [0.0, 0.0, 11.298]], "sites_fractional": [["Ho", 0.2246, 0.4014, 0.5027], ["O", 0.9551, 0.1141, 0.8387], ["Ho", 0.3033, 0.9053, 0.0636], ["Si", 0.3084, 0.5652, 0.2629], ["Ho", 0.5422, 0.6872, 0.1869], ["Si", 0.0765, 0.7629, 0.5685], ["O", 0.8687, 0.0037, 0.662], ["O", 0.0982, 0.1154, 0.642], ["O", 0.6453, 0.8702, 0.5105], ["O", 0.8327, 0.5358, 0.9144], ["O", 0.4983, 0.8143, 0.3401], ["O", 0.7685, 0.275, 0.2168], ["Ho", 0.2379, 0.1194, 0.2795], ["O", 0.7438, 0.7464, 0.7181], ["Ho", 0.7368, 0.0633, 0.5055], ["O", 0.8205, 0.1662, 0.0184], ["O", 0.7362, 0.1542, 0.773], ["Ho", 0.5471, 0.9863, 0.2528], ["O", 0.6109, 0.1183, 0.0911], ["Ho", 0.864, 0.4075, 0.5856], ["Ho", 0.1225, 0.3773, 0.1069], ["Ho", 0.4098, 0.2077, 0.0475], ["Si", 0.8336, 0.0506, 0.7959], ["O", 0.4068, 0.7934, 0.5457], ["O", 0.4859, 0.1192, 0.7215], ["O", 0.1137, 0.534, 0.9913], ["Si", 0.3407, 0.3777, 0.7865], ["O", 0.0294, 0.3957, 0.4701], ["O", 0.8624, 0.6927, 0.1085], ["Si", 0.83, 0.806, 0.1909], ["Si", 0.442, 0.0025, 0.7883], ["Ho", 0.6006, 0.2724, 0.6586], ["O", 0.914, 0.9162, 0.1453], ["Si", 0.7128, 0.2243, 0.0914], ["Ho", 0.0126, 0.9329, 0.3128], ["Ho", 0.9965, 0.0824, 0.0431], ["O", 0.9753, 0.4324, 0.2303], ["O", 0.1987, 0.5536, 0.3584], ["O", 0.1536, 0.9977, 0.9569], ["Ho", 0.122, 0.2268, 0.8013], ["Ho", 0.6289, 0.5035, 0.861], ["O", 0.2439, 0.2343, 0.1301], ["Ho", 0.2923, 0.8202, 0.3681], ["O", 0.3211, 0.9653, 0.7229], ["N", 0.9461, 0.052, 0.4524], ["Ho", 0.8527, 0.7361, 0.9108], ["O", 0.6798, 0.0863, 0.3313], ["O", 0.3884, 0.0589, 0.1727], ["O", 0.7988, 0.9433, 0.8848], ["N", 0.277, 0.5132, 0.801], ["Si", 0.5313, 0.7902, 0.479], ["Ho", 0.9969, 0.5655, 0.371], ["O", 0.4859, 0.3834, 0.7783], ["O", 0.5504, 0.8957, 0.7837], ["N", 0.6618, 0.5296, 0.1926], ["O", 0.0575, 0.8964, 0.6208], ["O", 0.315, 0.6972, 0.1898], ["Ho", 0.619, 0.9434, 0.986], ["O", 0.6929, 0.8448, 0.1758], ["O", 0.1899, 0.921, 0.231], ["O", 0.1763, 0.7106, 0.655], ["Ho", 0.3569, 0.6628, 0.6933], ["Ho", 0.7806, 0.7133, 0.521], ["O", 0.0226, 0.7409, 0.8401], ["N", 0.676, 0.3546, 0.0129], ["O", 0.7322, 0.3995, 0.7346], ["O", 0.3263, 0.9987, 0.4179], ["O", 0.274, 0.2434, 0.4261], ["O", 0.4955, 0.5232, 0.0245], ["Ho", 0.3, 0.5899, 0.9923], ["O", 0.9671, 0.6728, 0.5721], ["Ho", 0.0741, 0.5543, 0.8106], ["Ho", 0.1583, 0.876, 0.8085], ["O", 0.8235, 0.5426, 0.4547], ["Ho", 0.8496, 0.3057, 0.8728], ["N", 0.7784, 0.2604, 0.4944], ["Ho", 0.6209, 0.285, 0.3609], ["O", 0.4345, 0.0255, 0.9306], ["O", 0.5349, 0.1693, 0.5024], ["O", 0.5365, 0.654, 0.7596], ["Ho", 0.829, 0.4948, 0.112], ["O", 0.0288, 0.2766, 0.9739], ["O", 0.8704, 0.7781, 0.3295], ["Si", 0.9979, 0.0292, 0.5882], ["O", 0.3767, 0.5311, 0.5538], ["O", 0.652, 0.7487, 0.9284], ["O", 0.5667, 0.4169, 0.4961], ["O", 0.5828, 0.6521, 0.4937], ["Si", 0.4914, 0.5333, 0.4639], ["O", 0.2847, 0.4757, 0.1549], ["N", 0.4409, 0.561, 0.3276], ["Ho", 0.9238, 0.2452, 0.3484], ["O", 0.5105, 0.3275, 0.1798], ["O", 0.2881, 0.7683, 0.9083], ["Ho", 0.3519, 0.1194, 0.5619], ["O", 0.9983, 0.3762, 0.7459], ["O", 0.0363, 0.1294, 0.2316], ["O", 0.4874, 0.8556, 0.0953], ["Si", 0.5794, 0.4355, 0.1124], ["O", 0.1082, 0.782, 0.4291], ["O", 0.2807, 0.3033, 0.6718], ["Si", 0.6202, 0.7658, 0.7879], ["O", 0.2995, 0.2891, 0.8954]]}, "structure_after_r2scan": {"lattice_angstrom": [[11.337, -0.009, -0.122], [-0.009, 10.876, 0.367], [-0.122, 0.367, 11.498]], "sites_fractional": [["Ho", 0.2184, 0.4035, 0.5001], ["O", 0.9575, 0.1104, 0.8451], ["Ho", 0.3042, 0.8974, 0.0691], ["Si", 0.2972, 0.5729, 0.2644], ["Ho", 0.538, 0.6792, 0.197], ["Si", 0.0759, 0.7697, 0.5757], ["O", 0.8615, 0.0131, 0.6658], ["O", 0.0815, 0.1301, 0.6422], ["O", 0.6494, 0.8681, 0.503], ["O", 0.8315, 0.5226, 0.9247], ["O", 0.4971, 0.8149, 0.3367], ["O", 0.7746, 0.2737, 0.2126], ["Ho", 0.2462, 0.1258, 0.2734], ["O", 0.7454, 0.744, 0.7201], ["Ho", 0.7288, 0.0649, 0.5039], ["O", 0.8321, 0.1733, 0.0232], ["O", 0.7387, 0.1617, 0.782], ["Ho", 0.5597, 0.9849, 0.2406], ["O", 0.6227, 0.1046, 0.085], ["Ho", 0.8697, 0.4026, 0.5851], ["Ho", 0.1138, 0.3758, 0.11], ["Ho", 0.4121, 0.2006, 0.0392], ["Si", 0.835, 0.0516, 0.7996], ["O", 0.4114, 0.7984, 0.5409], ["O", 0.4819, 0.1273, 0.7189], ["O", 0.1174, 0.5291, 0.9825], ["Si", 0.3451, 0.3729, 0.7798], ["O", 0.0263, 0.3974, 0.4681], ["O", 0.8634, 0.6878, 0.112], ["Si", 0.8355, 0.8031, 0.1909], ["Si", 0.4409, 0.0041, 0.7885], ["Ho", 0.6044, 0.2762, 0.6576], ["O", 0.9165, 0.9218, 0.1479], ["Si", 0.7195, 0.2186, 0.0912], ["Ho", 0.0123, 0.9414, 0.3162], ["Ho", 0.009, 0.0853, 0.0462], ["O", 0.9714, 0.4376, 0.2332], ["O", 0.1895, 0.5721, 0.3584], ["O", 0.159, 0.0033, 0.9544], ["Ho", 0.1246, 0.223, 0.8026], ["Ho", 0.6285, 0.4979, 0.8594], ["O", 0.2491, 0.2384, 0.1153], ["Ho", 0.2911, 0.8234, 0.3674], ["O", 0.3221, 0.9612, 0.7226], ["N", 0.9373, 0.0499, 0.4526], ["Ho", 0.8564, 0.7272, 0.914], ["O", 0.6709, 0.0955, 0.3314], ["O", 0.3908, 0.0491, 0.1703], ["O", 0.7985, 0.9351, 0.8871], ["N", 0.282, 0.5105, 0.8029], ["Si", 0.5326, 0.7903, 0.4744], ["Ho", 0.9873, 0.5744, 0.3654], ["O", 0.49, 0.3833, 0.7727], ["O", 0.5547, 0.9, 0.7837], ["N", 0.6503, 0.5099, 0.2015], ["O", 0.0516, 0.901, 0.631], ["O", 0.3117, 0.7099, 0.1893], ["Ho", 0.6194, 0.9323, 0.9818], ["O", 0.6962, 0.8378, 0.1791], ["O", 0.185, 0.929, 0.2317], ["O", 0.1749, 0.711, 0.6648], ["Ho", 0.3584, 0.6651, 0.6881], ["Ho", 0.7822, 0.7112, 0.5299], ["O", 0.0216, 0.7416, 0.8407], ["N", 0.6655, 0.3508, 0.0152], ["O", 0.7359, 0.4105, 0.73], ["O", 0.3266, 0.0029, 0.4163], ["O", 0.2727, 0.2509, 0.4196], ["O", 0.4885, 0.5169, 0.0236], ["Ho", 0.3005, 0.5831, 0.9895], ["O", 0.9688, 0.6729, 0.5754], ["Ho", 0.0838, 0.5569, 0.8023], ["Ho", 0.158, 0.8806, 0.8136], ["O", 0.8218, 0.5458, 0.4567], ["Ho", 0.8583, 0.3141, 0.8728], ["N", 0.7801, 0.2652, 0.4886], ["Ho", 0.623, 0.2963, 0.3574], ["O", 0.438, 0.021, 0.9279], ["O", 0.5449, 0.1647, 0.5063], ["O", 0.5351, 0.6557, 0.7568], ["Ho", 0.8167, 0.4825, 0.1198], ["O", 0.0377, 0.2775, 0.9696], ["O", 0.8818, 0.7701, 0.3275], ["Si", 0.9878, 0.0359, 0.5901], ["O", 0.3699, 0.5351, 0.5554], ["O", 0.6555, 0.7346, 0.9254], ["O", 0.5554, 0.4081, 0.4996], ["O", 0.5808, 0.6462, 0.4931], ["Si", 0.4819, 0.5312, 0.4677], ["O", 0.2695, 0.4814, 0.1641], ["N", 0.4289, 0.5582, 0.3322], ["Ho", 0.9255, 0.2509, 0.3517], ["O", 0.5038, 0.3078, 0.1798], ["O", 0.2832, 0.7703, 0.918], ["Ho", 0.3624, 0.122, 0.5522], ["O", 0.0014, 0.381, 0.7461], ["O", 0.0432, 0.1444, 0.2331], ["O", 0.4911, 0.8449, 0.0899], ["Si", 0.5708, 0.4236, 0.1119], ["O", 0.1128, 0.8009, 0.4417], ["O", 0.2804, 0.3067, 0.6661], ["Si", 0.6233, 0.7653, 0.787], ["O", 0.308, 0.2691, 0.8824]]}, "run_times": ["r²SCAN and HSE06 on the channel's crystal in our DFT code (8 atoms): 44 s on 16 vCPUs (Intel Xeon).", "melt, quench and vibrations of the glass with PET-MAD, 6 runs (103 atoms): 984 to 1,941 s each on 4 vCPUs (AMD EPYC, Intel Xeon).", "r²SCAN relaxation of the glass in our DFT code, 6 runs (103 atoms): 131 to 362 s each on 16 vCPUs (AMD EPYC, Intel Xeon).", "levels of the glass in our DFT code, once with HSE06 and twice with dielectric-dependent PBE0, 6 runs (103 atoms): 192 to 350 s each on 16 vCPUs (AMD EPYC, Intel Xeon).", "melt and quench of the insulator on the channel with PET-MAD, 10 runs (232 atoms): 513 to 1,157 s each on 16 vCPUs (AMD EPYC, Intel Xeon).", "r²SCAN relaxation of the stack in our DFT code, 10 runs (232 atoms): 349 to 1,801 s each on 16 vCPUs (AMD EPYC, Intel Xeon)."]}